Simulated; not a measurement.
{"formula": "AgAlP2S6", "space_group": "C2", "property": "lattice thermal conductivity", "of": {"temperature_K": 300}, "method": {"name": "the phonons' Boltzmann equation with three-phonon, four-phonon and isotope scattering, and wave-like tunnelling between branches, on forces from r²SCAN+rVV10", "program": "The DFT code, phono3py 4.13 and FourPhonon 1.3, with our own scripts for the force constants", "known_error": "In our test of r²SCAN+rVV10 near 300 K on 14 crystals of layers or chains, and none of molecules, it was typically a factor of 1.4 from the measured value, and mostly too high."}, "notes": ["The crystal is taken as perfectly ordered, and any mixing of its elements on one kind of site, as in a solid solution, would usually lower the conductivity, and greatly if their masses differ widely.", "The conductivity is a mean over directions, for the perfect lattice as it is at 0 K, whether or not that survives to this temperature.", "The force constants were fitted to the forces in 142 randomly displaced supercells, with Born charges found by perturbation theory with r²SCAN.", "Across weak bonds the value is the least sure: in three layered crystals, other random supercells moved it by 11 to 24%, and the ratio of the best direction to the worst by up to 37%.", "The strongest bonds set the cubic forces' share, which says little of a loosely held atom.", "The carriers' medians are weighted by the heat that each mode carries, and that of the free path needn't be the product of the other two. These medians follow whichever modes still carry the heat, so more scattering can raise them.", "The carriers' speed along a direction is only its part that way, and the figures that name no direction are of the mean.", "Branches are counted from the lowest at each wavevector.", "The phonons' mesh has 990 wavevectors, and a listed mode's share of the heat is that of all its equivalent wavevectors together. The modes nearest Γ also stand for the longer waves that the mesh misses, so their shares, and those of the lowest frequencies, depend on the mesh. The four-phonon rates are sampled at random, so the lifetime and share of a mode that is scattered mostly that way can be far off.", "Tunnelling between branches is in the conductivity, and is left out of the shares of the heat and of the medians.", "An element's sites are numbered in the order in which the structure lists them.", "Wavevectors q are in the reciprocal axes of the conventional cell.", "The remaining notes are on the crystal's structure and ground state.", "r²SCAN+rVV10 puts Cu's and Ag's filled d levels too high, so such a compound's gap is typically 0.6 to 1.1 eV too narrow, and can close."], "caution": "Some of these results are doubtful; see the notes after them.", "structure": {"cell": {"a": 6.016, "b": 10.429, "c": 6.762, "beta": 106.75}, "sites": [["Ag", "2a", 0, 0, 0], ["Al", "2a", 0, 0.666, 0], ["P", "4c", 0.0554, 0.3334, 0.1697], ["S", "4c", 0.2134, 0.506, 0.2516], ["S", "4c", 0.2265, 0.6803, 0.7514], ["S", "4c", 0.2549, 0.8131, 0.249]], "relaxed_in": "r²SCAN+rVV10", "starting_structure": "a calculated one, made by putting other elements into a structure from the Materials Project or the Crystallography Open Database and relaxing it with the learned potential PET-OMat"}, "values": {"conductivity_W_per_m_K": 1.3, "conductivity_by_axis_W_per_m_K": {"a": 1.7, "b": 1.5, "c": 0.66}, "principal_conductivities_W_per_m_K": [0.59, 1.5, 1.7], "isotopically_pure_conductivity_W_per_m_K": 1.3, "conductivity_in_100_nm_grains_W_per_m_K": 1.0, "conductivity_by_axis_within_one_100_nm_grain_W_per_m_K": {"a": 1.4, "b": 1.3, "c": 0.43}, "frequency_below_which_heat_is_carried_in_100_nm_grains_cm-1": {"50%": 50, "90%": 226}, "percent_of_heat_by_the_lowest_three_branches_in_100_nm_grains": 50, "lattice_thermal_diffusivity_mm2_per_s": 0.72, "isochoric_heat_capacity_MJ_per_m3_K": 1.74, "heat_carriers": {"median_free_path_nm": 15, "median_speed_km_per_s": 2.5, "median_lifetime_ps": 5.2, "percent_of_heat_capacity_that_carries_half_the_heat": 0.57}, "heat_carriers_along_the_best_direction": {"median_speed_km_per_s": 2.5, "median_lifetime_ps": 5.1, "percent_of_heat_capacity_that_carries_half_the_heat": 0.39}, "heat_carriers_along_the_worst_direction": {"median_speed_km_per_s": 1.5, "median_lifetime_ps": 33, "percent_of_heat_capacity_that_carries_half_the_heat": 0.04}, "frequency_below_which_heat_is_carried_cm-1": {"50%": 39, "90%": 150}, "percent_of_heat_by_frequency_cm-1": {"0 to 50": 61, "50 to 100": 13, "100 to 150": 16, "150 to 200": 1, "200 to 250": 2, "250 to 300": 1, "300 to 350": 2, "over 350": 4}, "percent_of_heat_by_branch": {"1": 16, "2": 26, "3": 19, "4": 7, "5": 4, "6": 13, "7 to 30": 15}, "modes_that_carry_the_most_heat": [{"branch": 2, "at": "q = (0, 0, 1/9)", "equivalent_wavevectors": 2, "frequency_cm-1": 9, "speed_km_per_s": 1.7, "lifetime_ps": 170, "percent_of_heat": 3.5}, {"branch": 2, "at": "q = (1/11, 0, −1/9)", "equivalent_wavevectors": 2, "frequency_cm-1": 19, "speed_km_per_s": 3.1, "lifetime_ps": 46, "percent_of_heat": 3.1}, {"branch": 3, "at": "q = (1/11, 0, −1/9)", "equivalent_wavevectors": 2, "frequency_cm-1": 31, "speed_km_per_s": 5.4, "lifetime_ps": 14, "percent_of_heat": 2.8}, {"branch": 2, "at": "q = (1/11, 0, 0)", "equivalent_wavevectors": 2, "frequency_cm-1": 18, "speed_km_per_s": 3.2, "lifetime_ps": 40, "percent_of_heat": 2.6}, {"branch": 1, "at": "q = (0, 0, 1/9)", "equivalent_wavevectors": 2, "frequency_cm-1": 9, "speed_km_per_s": 1.5, "lifetime_ps": 140, "percent_of_heat": 2.2}, {"branch": 3, "at": "q = (1/11, 0, 0)", "equivalent_wavevectors": 2, "frequency_cm-1": 31, "speed_km_per_s": 5.6, "lifetime_ps": 10, "percent_of_heat": 2.0}, {"branch": 3, "at": "q = (0, 0, 1/9)", "equivalent_wavevectors": 2, "frequency_cm-1": 20, "speed_km_per_s": 2.9, "lifetime_ps": 34, "percent_of_heat": 2.0}, {"branch": 3, "at": "q = (0, 1/5, 1/9)", "equivalent_wavevectors": 4, "frequency_cm-1": 39, "speed_km_per_s": 5.0, "lifetime_ps": 5.5, "percent_of_heat": 1.8}], "heat_capacity_weighted_anharmonic_linewidth_percent_of_frequency": 6.1, "cubic_forces_at_classical_thermal_displacements_percent_of_harmonic": 16, "four_phonon_percent_of_heat_carrying_phonons_scattering": 24, "tunnelling_percent_of_conductivity": 18}, "ground_state": {"method": "r²SCAN+rVV10", "program": "dft", "energy_above_hull_meV_per_atom": 0, "magnetic_order": "none"}, "notes_on_the_results": {"notes": ["The direction of the lowest principal value lies 2° from the normal to a and b.", "The conductivity would be 33% higher without four-phonon scattering, and 1% lower in the relaxation-time approximation.", "Our own correction for the longest sound waves, which phono3py's mesh samples poorly, gives 12% of the conductivity.", "The grains' walls are taken to scatter every phonon. The conductivity in grains includes 0.23 W/(m K) of tunnelling, which was calculated again with the walls' scattering added to the modes' widths. The values by axis within one grain include tunnelling.", "Tunnelling isn't calculated again for the mean values without four-phonon scattering and with one isotope of each element, but is held at 0.23 W/(m K).", "By the fitted force constants, the lowest optical mode at Γ is 42 cm⁻¹, moving the atoms mostly along c, with 67% of its kinetic energy on Ag and 21% on S; and the lowest mode of the waves that double the cell, at q = (0, 0, 1/2), is 26 cm⁻¹, moving the atoms mostly along b, with 42% of its kinetic energy on S (14% on S2 and 14% on S3), 38% on Ag and 13% on P. Under 40 cm⁻¹ the fit can be off by tens of cm⁻¹, and can hide a weak instability. A mode can be low because its atoms are heavy, so these shares needn't show which atom is held most loosely.", "At 300 K its phonons are strongly damped. Heat then also shifts their frequencies, which is left out, and can change the value by a third or more.", "A separate calculation of its harmonic spectrum, by frozen waves, found no imaginary mode at its own wavevectors."]}, "run_times": {"this_property": ["Drawing of randomly displaced supercells: 2 s on 4 vCPUs (AMD EPYC).", "r²SCAN+rVV10 single point, 142 runs: from 6 s (30 atoms, 12 k-points) to 17 s (50 atoms, 12 k-points) on 16 vCPUs, summing to 21 min.", "r²SCAN+rVV10 single point, 4 runs (30 atoms): from 13 s to 17 s (both of those: 2×2×2 k-mesh) on 4 vCPUs (AMD EPYC), summing to 61 s.", "r²SCAN DFPT permittivity and Born charges with their ground state (10 atoms, 100 k-points, further k-points of its own for the field's response): 20 s on 16 vCPUs (AMD EPYC).", "phono3py and FourPhonon, phonon Boltzmann transport with three-phonon scattering and randomly sampled four-phonon processes, after a fit of force constants to given forces (10 atoms, 990 three-phonon q-points): 7.4 min on 16 vCPUs (AMD EPYC).", "Together these used 7.7 vCPU-hours."]}}